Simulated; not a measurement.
{"material": "amorphous Si₀.₆Hf₀.₄O₁.₇₁N₀.₁₉ on Si₃Ge", "family": "amorphous insulators on silicon, germanium and other cubic channels", "design": {"channel": "Si3Ge", "host": "Si", "guest": "Hf", "share": 0.4, "nitrogen": 0.1}, "what": "one periodic stack of amorphous Si₀.₆Hf₀.₄O₁.₇₁N₀.₁₉ and Si₃Ge(001), with two interfaces", "formula": "Hf17Ge24N10O87Si90", "method": "A stack is periodic, with two abrupt interfaces on Si₃Ge(001), and has no native oxide, interlayer, hydrogen or fixed charge. The insulator has just enough extra anions to take the electrons of the faces' cut bonds. The channel is an unstrained, ordered cell of eight atoms, and not a random alloy. The insulator was melted and quenched between the faces by the learned potential PET-MAD, with every mass set to 25 u, under restraints that keep the channel whole, its back bonds free of anions, the anions apart and the film unpolarised. Then r²SCAN relaxed it for up to about eight steps at one k-point, with the channel's inner planes held, and lined up the two sides by the potentials at their atoms. The insulator's edges are medians over 6 cells of the glass alone, which PET-MAD quenched and r²SCAN relaxed. They are from PBE0 with 1/ε∞ of exact exchange, in one snapshot of PET-MAD's zero-point and 300 K vibrations. The channel's edges are HSE06's at r²SCAN's lattice, with the valence edge raised as spin–orbit coupling raises r²SCAN's. The code is our DFT code, but for the channel's lattice and spin–orbit shift and the glass's ε∞, which are VASP's.", "check_against_measurements": {"summary": "This method failed its check, against internal photoemission from one group on 12 channels and photoemission from seven groups on silicon. Between channels, a change in the insulator's conduction edge over the channel's valence edge was 0.68 eV off (root mean square), where 0.5 was allowed and predicting no change gives 0.70. A change of insulator was 0.69 eV off for electrons, against 0.64, and 0.87 for holes, against 0.92. Without silica, both were about twice as far off as predicting no change. Against internal photoemission, the conduction edges of insulators other than silica lay 0.5 eV too low on silicon, on average, and 0.5 eV too high on germanium. Barriers for holes were 0.7 eV too high on average, and Al₂O₃'s and HfO₂'s on silicon 0.9 to 2.3 eV too high. Nine of the alloy channels weren't compared, SiGe among them. The channel's gap, which the barrier for electrons subtracts, is unchecked, as are the density, the permittivity and the bonds.", "properties": {}}, "caveats": ["The potential feels no long-range field, and it sets where the ions near the interface end up, and so the interface's dipole. Melting eight pairs again in r²SCAN moved their mean barriers by up to 0.7 eV, and the standard errors leave that out.", "A stack has a gap if r²SCAN gives it over 0.3 eV at its one k-point. The others are averaged in, and the mean is unsound if they are the majority.", "By our own rule, a cell is partly crystallised if its cations' strongest Bragg peak is over half a perfect crystal's. Glassy ones have 0.15 to 0.4 of it, and some lie between.", "The hybrid's gaps of these glasses can miss those of real films by about 2 eV either way. Silica's is 9.9 eV against a measured 8.9 (Afanas'ev and Stesmans, 2000)."], "against_photoemission": "This very pair wasn't compared. In the check's Si₀.₆Hf₀.₄O₂ on Si, the insulator's conduction edge over the channel's valence edge is 0.28 eV above one group's measured value, and the barrier for holes is 1.22 eV above one group's measured value. Nitrogen moves the valence edge, and this design may miss by another amount.", "this_stack": {"electron_barrier_ev": 2.718, "hole_barrier_ev": 3.534, "r2scan_gap_at_one_k_point_ev": 0.444}, "mean_of_all_stacks": {"electron_barrier_ev": 2.358, "hole_barrier_ev": 3.893, "percent_with_a_gap": 70.0}, "partly_crystallised": false, "strongest_bragg_peak_of_the_cations": 0.186, "mean_atom_of_the_channel_faces": {"bonds_to_insulator_anions": 2.062, "bonds_to_insulator_cations": 0.0, "bonds_along_the_face": 0.125, "share_with_under_four_bonds": 0.0}, "largest_force_left_ev_angstrom": 0.193, "quench_ps": 13.8, "structure_from_learned_potential": {"lattice_angstrom": [[10.99, 0.0, 0.0], [0.0, 10.99, 0.0], [0.0, 0.0, 32.65]], "sites_fractional": [["Si", 0.0311, 0.0242, 0.4171], ["Si", 0.2089, 0.2367, 0.449], ["Si", 0.01, 0.527, 0.4264], ["Si", 0.2218, 0.7284, 0.4383], ["Si", 0.4893, 0.0001, 0.4106], ["Si", 0.7205, 0.165, 0.4305], ["Si", 0.5507, 0.5656, 0.4172], ["Si", 0.7108, 0.7244, 0.409], ["Ge", 0.128, 0.3691, 0.3907], ["Si", 0.3553, 0.1315, 0.3777], ["Ge", 0.1336, 0.8664, 0.3834], ["Si", 0.37, 0.636, 0.3879], ["Ge", 0.6057, 0.3982, 0.3727], ["Si", 0.874, 0.1271, 0.3801], ["Ge", 0.6103, 0.8698, 0.3701], ["Si", 0.8785, 0.628, 0.3788], ["Si", 0.001, 0.2551, 0.34], ["Ge", 0.2487, 0.9964, 0.3357], ["Si", 0.0023, 0.7525, 0.3377], ["Ge", 0.2516, 0.4981, 0.3427], ["Si", 0.4913, 0.2424, 0.3366], ["Ge", 0.7531, 0.0005, 0.3353], ["Si", 0.4835, 0.7398, 0.3349], ["Ge", 0.7603, 0.5023, 0.335], ["Si", 0.1236, 0.1264, 0.2945], ["Si", 0.3764, 0.3736, 0.2945], ["Si", 0.1236, 0.6264, 0.2945], ["Si", 0.3764, 0.8736, 0.2945], ["Si", 0.6236, 0.1264, 0.2945], ["Si", 0.8764, 0.3736, 0.2945], ["Si", 0.6236, 0.6264, 0.2945], ["Si", 0.8764, 0.8736, 0.2945], ["Si", 0.9986, 0.0014, 0.2534], ["Si", 0.2514, 0.2486, 0.2534], ["Si", 0.9986, 0.5014, 0.2534], ["Si", 0.2514, 0.7486, 0.2534], ["Si", 0.4986, 0.0014, 0.2534], ["Si", 0.7514, 0.2486, 0.2534], ["Si", 0.4986, 0.5014, 0.2534], ["Si", 0.7514, 0.7486, 0.2534], ["Ge", 0.1236, 0.3736, 0.2113], ["Si", 0.3764, 0.1264, 0.2113], ["Ge", 0.1236, 0.8736, 0.2113], ["Si", 0.3764, 0.6264, 0.2113], ["Ge", 0.6236, 0.3736, 0.2113], ["Si", 0.8764, 0.1264, 0.2113], ["Ge", 0.6236, 0.8736, 0.2113], ["Si", 0.8764, 0.6264, 0.2113], ["Si", 0.9986, 0.2486, 0.1683], ["Ge", 0.2514, 0.0014, 0.1683], ["Si", 0.9986, 0.7486, 0.1683], ["Ge", 0.2514, 0.5014, 0.1683], ["Si", 0.4986, 0.2486, 0.1683], ["Ge", 0.7514, 0.0014, 0.1683], ["Si", 0.4986, 0.7486, 0.1683], ["Ge", 0.7514, 0.5014, 0.1683], ["Si", 0.1236, 0.1264, 0.1262], ["Si", 0.3764, 0.3736, 0.1262], ["Si", 0.1236, 0.6264, 0.1262], ["Si", 0.3764, 0.8736, 0.1262], ["Si", 0.6236, 0.1264, 0.1262], ["Si", 0.8764, 0.3736, 0.1262], ["Si", 0.6236, 0.6264, 0.1262], ["Si", 0.8764, 0.8736, 0.1262], ["Si", 0.0005, 0.0012, 0.0834], ["Si", 0.2526, 0.2484, 0.0834], ["Si", 0.0025, 0.4981, 0.0835], ["Si", 0.2481, 0.7535, 0.0856], ["Si", 0.4979, 0.003, 0.0876], ["Si", 0.7511, 0.2496, 0.086], ["Si", 0.5004, 0.5042, 0.0856], ["Si", 0.7516, 0.7492, 0.0827], ["Ge", 0.1323, 0.3739, 0.0391], ["Si", 0.388, 0.1271, 0.0438], ["Ge", 0.1196, 0.868, 0.04], ["Si", 0.3842, 0.6394, 0.0461], ["Ge", 0.6221, 0.3729, 0.045], ["Si", 0.8816, 0.1369, 0.0435], ["Ge", 0.6201, 0.8848, 0.0448], ["Si", 0.8842, 0.6271, 0.0404], ["Si", 0.977, 0.2775, 0.9987], ["Ge", 0.2706, 0.9898, 0.0025], ["Si", 0.0373, 0.7075, 0.9967], ["Ge", 0.2707, 0.5157, 0.0007], ["Si", 0.529, 0.2309, 0.001], ["Ge", 0.7586, 0.0045, 0.0031], ["Si", 0.4786, 0.785, 0.0031], ["Ge", 0.7634, 0.4806, 0.001], ["O", 0.935, 0.3843, 0.6853], ["N", 0.6372, 0.3319, 0.8963], ["Hf", 0.8218, 0.8822, 0.6053], ["Si", 0.4204, 0.6802, 0.8665], ["Si", 0.4887, 0.7762, 0.7804], ["N", 0.8487, 0.7157, 0.7888], ["O", 0.3768, 0.3605, 0.7096], ["O", 0.655, 0.9157, 0.5834], ["O", 0.6828, 0.3233, 0.8157], ["O", 0.8932, 0.4602, 0.7781], ["O", 0.3088, 0.6212, 0.7172], ["O", 0.7298, 0.4255, 0.5069], ["Si", 0.0035, 0.2742, 0.7088], ["O", 0.762, 0.814, 0.4461], ["N", 0.6084, 0.8211, 0.5102], ["O", 0.0194, 0.1629, 0.6774], ["O", 0.4475, 0.9166, 0.451], ["O", 0.0756, 0.8957, 0.8216], ["O", 0.0105, 0.6072, 0.6815], ["O", 0.3166, 0.1158, 0.7659], ["O", 0.581, 0.4355, 0.759], ["O", 0.0993, 0.4774, 0.8323], ["O", 0.3521, 0.0523, 0.8555], ["O", 0.7622, 0.0897, 0.4707], ["O", 0.5562, 0.6721, 0.7529], ["Si", 0.289, 0.7734, 0.5362], ["Hf", 0.4638, 0.5334, 0.7209], ["O", 0.6843, 0.3082, 0.4401], ["O", 0.7743, 0.0618, 0.79], ["O", 0.2587, 0.4641, 0.6493], ["Si", 0.563, 0.8168, 0.5618], ["O", 0.1355, 0.1144, 0.4362], ["Si", 0.6217, 0.6459, 0.933], ["O", 0.1707, 0.8225, 0.5646], ["O", 0.3785, 0.7955, 0.8926], ["O", 0.3369, 0.3363, 0.8881], ["O", 0.6668, 0.5236, 0.9562], ["O", 0.5413, 0.5653, 0.67], ["Si", 0.874, 0.0158, 0.4903], ["O", 0.9738, 0.1332, 0.8198], ["O", 0.4332, 0.2821, 0.8081], ["Si", 0.2398, 0.7161, 0.746], ["Hf", 0.0046, 0.8144, 0.7735], ["N", 0.9468, 0.235, 0.7538], ["Hf", 0.4676, 0.4044, 0.9206], ["O", 0.8022, 0.0655, 0.8723], ["O", 0.8365, 0.8974, 0.5171], ["O", 0.7229, 0.5419, 0.8427], ["Si", 0.7153, 0.0235, 0.8332], ["O", 0.5234, 0.0421, 0.9215], ["Hf", 0.2882, 0.293, 0.7631], ["O", 0.2523, 0.7673, 0.4863], ["O", 0.956, 0.9747, 0.7529], ["Si", 0.2627, 0.3459, 0.6768], ["O", 0.3004, 0.4713, 0.7834], ["Si", 0.7266, 0.3923, 0.8579], ["N", 0.9455, 0.0295, 0.6016], ["Si", 0.8436, 0.5176, 0.5049], ["O", 0.1215, 0.1381, 0.8858], ["Si", 0.6193, 0.3804, 0.4792], ["O", 0.9696, 0.9646, 0.4578], ["Hf", 0.4704, 0.0728, 0.7931], ["O", 0.536, 0.9137, 0.7771], ["O", 0.21, 0.72, 0.641], ["O", 0.7939, 0.6548, 0.5009], ["Si", 0.8902, 0.521, 0.6759], ["O", 0.449, 0.2836, 0.9639], ["O", 0.3606, 0.5105, 0.9563], ["N", 0.825, 0.54, 0.6289], ["O", 0.3832, 0.8807, 0.9805], ["O", 0.5522, 0.7329, 0.9641], ["Hf", 0.6718, 0.6475, 0.6396], ["O", 0.3456, 0.7939, 0.7688], ["Si", 0.104, 0.0962, 0.9346], ["Hf", 0.1258, 0.1169, 0.6323], ["O", 0.1673, 0.2693, 0.8084], ["O", 0.1535, 0.3271, 0.7142], ["O", 0.0061, 0.9866, 0.9251], ["Si", 0.5702, 0.3087, 0.7852], ["O", 0.5185, 0.5997, 0.8974], ["O", 0.1142, 0.6251, 0.4418], ["Si", 0.2019, 0.2754, 0.5413], ["O", 0.783, 0.5674, 0.7073], ["O", 0.1489, 0.6165, 0.9886], ["Si", 0.4299, 0.1913, 0.504], ["O", 0.2162, 0.9637, 0.6284], ["Hf", 0.9913, 0.9997, 0.8606], ["O", 0.0545, 0.5887, 0.5982], ["Hf", 0.7795, 0.7298, 0.8465], ["O", 0.352, 0.2078, 0.4614], ["Si", 0.0885, 0.729, 0.6748], ["O", 0.1623, 0.6627, 0.7865], ["O", 0.9067, 0.8323, 0.8736], ["O", 0.7647, 0.012, 0.9471], ["O", 0.9906, 0.7332, 0.9509], ["Si", 0.9857, 0.1151, 0.5638], ["O", 0.9341, 0.1195, 0.5187], ["O", 0.5914, 0.0961, 0.8434], ["Hf", 0.8661, 0.8533, 0.9363], ["O", 0.5764, 0.6947, 0.5893], ["Hf", 0.2235, 0.5462, 0.5967], ["O", 0.2202, 0.4078, 0.5601], ["O", 0.316, 0.6428, 0.556], ["O", 0.8613, 0.7261, 0.5789], ["Hf", 0.2677, 0.2123, 0.8548], ["N", 0.2394, 0.0434, 0.9497], ["O", 0.6473, 0.1713, 0.979], ["O", 0.691, 0.8797, 0.8384], ["Hf", 0.9824, 0.3434, 0.8123], ["O", 0.5904, 0.1055, 0.421], ["N", 0.1233, 0.7859, 0.7213], ["Si", 0.2157, 0.5477, 0.8152], ["O", 0.5415, 0.4941, 0.4616], ["O", 0.5724, 0.1842, 0.7593], ["O", 0.2601, 0.2241, 0.6505], ["Hf", 0.6645, 0.1446, 0.9132], ["Hf", 0.7577, 0.5613, 0.7686], ["O", 0.7488, 0.803, 0.6533], ["O", 0.7319, 0.7241, 0.9132], ["O", 0.8756, 0.3732, 0.9812], ["Si", 0.4903, 0.9198, 0.4991], ["Si", 0.9124, 0.0997, 0.7743], ["O", 0.5015, 0.7207, 0.8274], ["O", 0.9316, 0.4848, 0.4666], ["O", 0.8525, 0.8661, 0.9974], ["O", 0.0414, 0.2031, 0.961], ["N", 0.1073, 0.1964, 0.5731], ["N", 0.4149, 0.8632, 0.5422], ["Si", 0.7508, 0.7927, 0.4949], ["O", 0.87, 0.3544, 0.8599], ["O", 0.1544, 0.283, 0.4934], ["Si", 0.9113, 0.5892, 0.5888], ["O", 0.5321, 0.2965, 0.5062], ["O", 0.0235, 0.8232, 0.6397], ["O", 0.3331, 0.2042, 0.5408], ["Si", 0.1566, 0.8392, 0.6138], ["Hf", 0.3732, 0.9654, 0.9108], ["O", 0.9075, 0.5027, 0.5484], ["O", 0.3066, 0.5983, 0.852], ["O", 0.505, 0.0658, 0.5067]]}, "structure_after_r2scan": {"lattice_angstrom": [[10.99, 0.0, 0.0], [0.0, 10.99, 0.0], [0.0, 0.0, 32.65]], "sites_fractional": [["Si", 0.0251, 0.0297, 0.4157], ["Si", 0.194, 0.2463, 0.4497], ["Si", 0.0044, 0.5378, 0.4255], ["Si", 0.2168, 0.7375, 0.4375], ["Si", 0.4855, 0.0065, 0.4096], ["Si", 0.7208, 0.1695, 0.43], ["Si", 0.5493, 0.5689, 0.4155], ["Si", 0.7053, 0.7285, 0.4077], ["Ge", 0.1197, 0.3761, 0.3923], ["Si", 0.3498, 0.142, 0.3785], ["Ge", 0.1336, 0.8746, 0.3827], ["Si", 0.3668, 0.6404, 0.3873], ["Ge", 0.6006, 0.4001, 0.3713], ["Si", 0.8699, 0.131, 0.3785], ["Ge", 0.6049, 0.8741, 0.3694], ["Si", 0.8748, 0.6351, 0.3779], ["Si", 0.0013, 0.2577, 0.3399], ["Ge", 0.2543, 0.0004, 0.3353], ["Si", 0.0035, 0.7548, 0.337], ["Ge", 0.2495, 0.4987, 0.3429], ["Si", 0.4912, 0.239, 0.3364], ["Ge", 0.7516, 0.0003, 0.3349], ["Si", 0.4829, 0.7399, 0.334], ["Ge", 0.7603, 0.5017, 0.3352], ["Si", 0.1236, 0.1264, 0.2945], ["Si", 0.3764, 0.3736, 0.2945], ["Si", 0.1236, 0.6264, 0.2945], ["Si", 0.3764, 0.8736, 0.2945], ["Si", 0.6236, 0.1264, 0.2945], ["Si", 0.8764, 0.3736, 0.2945], ["Si", 0.6236, 0.6264, 0.2945], ["Si", 0.8764, 0.8736, 0.2945], ["Si", 0.9986, 0.0014, 0.2534], ["Si", 0.2514, 0.2486, 0.2534], ["Si", 0.9986, 0.5014, 0.2534], ["Si", 0.2514, 0.7486, 0.2534], ["Si", 0.4986, 0.0014, 0.2534], ["Si", 0.7514, 0.2486, 0.2534], ["Si", 0.4986, 0.5014, 0.2534], ["Si", 0.7514, 0.7486, 0.2534], ["Ge", 0.1236, 0.3736, 0.2113], ["Si", 0.3764, 0.1264, 0.2113], ["Ge", 0.1236, 0.8736, 0.2113], ["Si", 0.3764, 0.6264, 0.2113], ["Ge", 0.6236, 0.3736, 0.2113], ["Si", 0.8764, 0.1264, 0.2113], ["Ge", 0.6236, 0.8736, 0.2113], ["Si", 0.8764, 0.6264, 0.2113], ["Si", 0.9986, 0.2486, 0.1683], ["Ge", 0.2514, 0.0014, 0.1683], ["Si", 0.9986, 0.7486, 0.1683], ["Ge", 0.2514, 0.5014, 0.1683], ["Si", 0.4986, 0.2486, 0.1683], ["Ge", 0.7514, 0.0014, 0.1683], ["Si", 0.4986, 0.7486, 0.1683], ["Ge", 0.7514, 0.5014, 0.1683], ["Si", 0.1236, 0.1264, 0.1262], ["Si", 0.3764, 0.3736, 0.1262], ["Si", 0.1236, 0.6264, 0.1262], ["Si", 0.3764, 0.8736, 0.1262], ["Si", 0.6236, 0.1264, 0.1262], ["Si", 0.8764, 0.3736, 0.1262], ["Si", 0.6236, 0.6264, 0.1262], ["Si", 0.8764, 0.8736, 0.1262], ["Si", 0.0005, 0.9993, 0.084], ["Si", 0.2505, 0.2495, 0.0837], ["Si", 0.0018, 0.4977, 0.0837], ["Si", 0.2464, 0.7518, 0.0853], ["Si", 0.4968, 0.0033, 0.0872], ["Si", 0.748, 0.2509, 0.086], ["Si", 0.4984, 0.5053, 0.086], ["Si", 0.7523, 0.7483, 0.083], ["Ge", 0.1272, 0.3712, 0.0388], ["Si", 0.3814, 0.1275, 0.0434], ["Ge", 0.1143, 0.8635, 0.0394], ["Si", 0.3774, 0.6324, 0.0453], ["Ge", 0.6183, 0.3768, 0.0444], ["Si", 0.8768, 0.1315, 0.0451], ["Ge", 0.6178, 0.88, 0.045], ["Si", 0.8833, 0.6249, 0.0402], ["Si", 0.9717, 0.2689, 0.0005], ["Ge", 0.2647, 0.9862, 0.0042], ["Si", 0.0337, 0.7032, 0.9953], ["Ge", 0.2621, 0.5097, 0.9993], ["Si", 0.5247, 0.2316, 0.002], ["Ge", 0.7544, 0.0015, 0.0045], ["Si", 0.4753, 0.7773, 0.0046], ["Ge", 0.7651, 0.4776, 0.0009], ["O", 0.9233, 0.3968, 0.6866], ["N", 0.6199, 0.3347, 0.8896], ["Hf", 0.8102, 0.8973, 0.6049], ["Si", 0.4131, 0.6792, 0.8697], ["Si", 0.4718, 0.7837, 0.7822], ["N", 0.8311, 0.734, 0.79], ["O", 0.363, 0.3758, 0.7115], ["O", 0.6449, 0.9307, 0.5823], ["O", 0.688, 0.3335, 0.8066], ["O", 0.9016, 0.4807, 0.7758], ["O", 0.2967, 0.6263, 0.7212], ["O", 0.7295, 0.4242, 0.505], ["Si", 0.9898, 0.2863, 0.7107], ["O", 0.7497, 0.8173, 0.4457], ["N", 0.5981, 0.8335, 0.5097], ["O", 0.0077, 0.176, 0.6788], ["O", 0.4378, 0.9239, 0.4498], ["O", 0.0491, 0.9099, 0.8249], ["O", 0.0095, 0.6134, 0.6797], ["O", 0.3097, 0.1366, 0.7867], ["O", 0.605, 0.4511, 0.7452], ["O", 0.0775, 0.4938, 0.8378], ["O", 0.3096, 0.0103, 0.8637], ["O", 0.7728, 0.1095, 0.4721], ["O", 0.537, 0.678, 0.7552], ["Si", 0.2785, 0.785, 0.5363], ["Hf", 0.4593, 0.5479, 0.7187], ["O", 0.6767, 0.3127, 0.4373], ["O", 0.7604, 0.0663, 0.7919], ["O", 0.2395, 0.4733, 0.6507], ["Si", 0.5531, 0.8303, 0.5612], ["O", 0.1196, 0.1213, 0.4392], ["Si", 0.6128, 0.6312, 0.9333], ["O", 0.1625, 0.8385, 0.5652], ["O", 0.3841, 0.7844, 0.901], ["O", 0.3351, 0.2877, 0.8779], ["O", 0.6762, 0.5159, 0.9549], ["O", 0.5279, 0.5924, 0.668], ["Si", 0.875, 0.0163, 0.4883], ["O", 0.9568, 0.1444, 0.8217], ["O", 0.4514, 0.3189, 0.7896], ["Si", 0.2244, 0.7214, 0.7492], ["Hf", 0.9892, 0.8278, 0.7755], ["N", 0.9286, 0.2465, 0.7549], ["Hf", 0.4455, 0.3846, 0.9116], ["O", 0.7672, 0.0857, 0.8732], ["O", 0.8286, 0.9021, 0.5154], ["O", 0.7043, 0.5487, 0.8367], ["Si", 0.6868, 0.0381, 0.8338], ["O", 0.5216, 0.0461, 0.9155], ["Hf", 0.2783, 0.3219, 0.7685], ["O", 0.2425, 0.7774, 0.4862], ["O", 0.9449, 0.9883, 0.7539], ["Si", 0.2476, 0.3582, 0.6797], ["O", 0.2769, 0.4879, 0.7891], ["Si", 0.7108, 0.3979, 0.8523], ["N", 0.938, 0.0408, 0.6017], ["Si", 0.8349, 0.5261, 0.5042], ["O", 0.0972, 0.1327, 0.8874], ["Si", 0.6166, 0.3849, 0.4774], ["O", 0.9573, 0.9577, 0.4531], ["Hf", 0.4836, 0.0909, 0.7777], ["O", 0.5222, 0.9176, 0.7717], ["O", 0.2039, 0.7325, 0.6419], ["O", 0.7747, 0.6594, 0.5015], ["Si", 0.8843, 0.5341, 0.6754], ["O", 0.4793, 0.2647, 0.9554], ["O", 0.3415, 0.4723, 0.954], ["N", 0.82, 0.5509, 0.6283], ["O", 0.3846, 0.8798, 0.983], ["O", 0.5428, 0.7113, 0.9667], ["Hf", 0.6678, 0.6628, 0.6388], ["O", 0.328, 0.8003, 0.7727], ["Si", 0.0928, 0.0852, 0.9357], ["Hf", 0.1147, 0.129, 0.6342], ["O", 0.1483, 0.2841, 0.8096], ["O", 0.1405, 0.3386, 0.7173], ["O", 0.9916, 0.9779, 0.9266], ["Si", 0.5878, 0.325, 0.7707], ["O", 0.5084, 0.5854, 0.8975], ["O", 0.1096, 0.6343, 0.4409], ["Si", 0.1938, 0.2879, 0.5421], ["O", 0.7805, 0.5917, 0.7056], ["O", 0.1501, 0.6189, 0.9853], ["Si", 0.4193, 0.2024, 0.5031], ["O", 0.2054, 0.9758, 0.6304], ["Hf", 0.9589, 0.0104, 0.8634], ["O", 0.0463, 0.6091, 0.596], ["Hf", 0.7476, 0.7433, 0.8458], ["O", 0.338, 0.2181, 0.4614], ["Si", 0.0819, 0.7392, 0.6757], ["O", 0.1437, 0.677, 0.7907], ["O", 0.8727, 0.8449, 0.8738], ["O", 0.7559, 0.0101, 0.9482], ["O", 0.9784, 0.7261, 0.9503], ["Si", 0.9875, 0.117, 0.5629], ["O", 0.9584, 0.1043, 0.516], ["O", 0.5573, 0.1077, 0.8309], ["Hf", 0.8517, 0.8449, 0.9374], ["O", 0.5701, 0.7091, 0.5888], ["Hf", 0.2125, 0.5585, 0.5977], ["O", 0.2079, 0.4203, 0.5614], ["O", 0.3041, 0.6552, 0.5569], ["O", 0.8461, 0.7389, 0.5791], ["Hf", 0.2419, 0.1676, 0.8481], ["N", 0.2284, 0.0347, 0.9516], ["O", 0.6476, 0.1596, 0.9872], ["O", 0.6602, 0.8953, 0.8398], ["Hf", 0.9709, 0.3562, 0.8132], ["O", 0.5943, 0.0998, 0.4236], ["N", 0.1113, 0.7925, 0.7231], ["Si", 0.1927, 0.5638, 0.821], ["O", 0.5439, 0.503, 0.4608], ["O", 0.5899, 0.1991, 0.7446], ["O", 0.2484, 0.2338, 0.6543], ["Hf", 0.6521, 0.1574, 0.9218], ["Hf", 0.7593, 0.5718, 0.7674], ["O", 0.7388, 0.8193, 0.6531], ["O", 0.7131, 0.7198, 0.9123], ["O", 0.8704, 0.3633, 0.9817], ["Si", 0.4789, 0.9291, 0.498], ["Si", 0.8971, 0.1113, 0.776], ["O", 0.4886, 0.7288, 0.8298], ["O", 0.9257, 0.4999, 0.4662], ["O", 0.843, 0.8592, 0.9981], ["O", 0.0326, 0.1924, 0.9628], ["N", 0.1022, 0.2062, 0.5743], ["N", 0.405, 0.8732, 0.5415], ["Si", 0.7385, 0.7989, 0.4944], ["O", 0.8543, 0.3678, 0.8591], ["O", 0.1431, 0.2949, 0.4946], ["Si", 0.9023, 0.6032, 0.588], ["O", 0.5259, 0.3033, 0.5035], ["O", 0.0158, 0.8328, 0.6406], ["O", 0.3274, 0.2216, 0.5409], ["Si", 0.1482, 0.8509, 0.6147], ["Hf", 0.3702, 0.9563, 0.9157], ["O", 0.8982, 0.5157, 0.5479], ["O", 0.2921, 0.6063, 0.8564], ["O", 0.4906, 0.0751, 0.5057]]}, "definitions": "The barrier for holes is the channel's valence edge less the insulator's, and that for electrons is the insulator's conduction edge less the channel's. By our own rule, the glass's valence edge passes over one filled level for every 20 anions, which in oxides usually puts it 0.2 to 0.7 eV under the highest, and with nitrogen can put it further. Its conduction edge passes over up to as many empty levels that are spread over fewer than ten atoms.", "run_times": ["r²SCAN and HSE06 on the channel's crystal in our DFT code (8 atoms): 120 s on 16 vCPUs (Intel Xeon).", "melt, quench and vibrations of the glass with PET-MAD, 6 runs (110 atoms): 2,284 to 2,902 s each on 4 vCPUs (AMD EPYC).", "r²SCAN relaxation of the glass in our DFT code, 6 runs (110 atoms): 137 to 365 s each on 16 vCPUs (AMD EPYC, Intel Xeon).", "levels of the glass in our DFT code, once with HSE06 and twice with dielectric-dependent PBE0, 6 runs (110 atoms): 372 to 637 s each on 16 vCPUs (AMD EPYC, Intel Xeon).", "melt and quench of the insulator on the channel with PET-MAD, 10 runs (228 atoms): 1,138 to 1,678 s each on 16 vCPUs (AMD EPYC).", "r²SCAN relaxation of the stack in our DFT code, 10 runs (228 atoms): 170 to 402 s each on 16 vCPUs (AMD EPYC, Intel Xeon)."]}